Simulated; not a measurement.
{"formula": "BaInGaF6", "space_group": "P3m1", "property": "surface energy and band edges", "of": {"face": "(1 0 -1 0)", "terminations": ["InF, with 2 F at 0.86 Å beneath it as cut", "Ba, with F at 0.09 Å beneath it as cut"]}, "method": {"name": "r²SCAN on a slab", "program": "dft"}, "notes": ["The slab's two sides differ, so its energy and stress are their means, and any pair of numbers is in the order of the terminations.", "The slab is bare and stoichiometric. A learned potential (PET-OMat) chose its cut.", "The remaining notes are on the crystal's structure and ground state.", "The gap of a halide in r²SCAN is typically 25 to 35% too narrow, by our tests."], "caution": "Some of these results are doubtful; see the notes after them.", "structure": {"cell": {"a": 5.736, "c": 4.709}, "sites": [["Ba", "1a", 0, 0, 0], ["In", "1b", "1/3", "2/3", 0.4682], ["Ga", "1c", "2/3", "1/3", 0.6732], ["F", "3d", 0.5093, 0.4907, 0.9032], ["F", "3d", 0.8302, 0.1698, 0.4653]], "relaxed_in": "r²SCAN", "starting_structure": "a calculated one from the Alexandria database", "slab": {"atoms": 45, "thickness_A": 24.8, "surface_cell": {"a": 4.71, "b": 5.74, "gamma": 90.0}}}, "values": {"mean_surface_energy_J_per_m2": null, "ionisation_energy_eV": null, "electron_affinity_eV": null}, "ground_state": {"method": "r²SCAN", "program": "dft", "energy_above_hull_meV_per_atom": 43, "magnetic_order": "none"}, "notes_on_the_results": {"notes": ["Those differ slightly, which adds to the error of any difference between the runs, and can by itself fail a check.", "As cut, the slab has an electric field inside, from a polar cut or from charge that passes between its sides, and it wasn't relaxed. Another termination of this face needn't have one. Such a field tilts a slab's levels, and makes its energy depend on its thickness. So its figures are unreliable, and none is given as a value.", "The cut breaks 14.8 Ba–F (2.76 to 3.03 Å) and 11.1 In–F (2.69 to 2.87 Å) bonds per nm², besides 3.7 In–F (3.18 Å) contacts, for the two new faces together."], "on_the_method": {"known_error": "None applies, since it gives no value."}}, "run_times": {"this_property": ["The learned potential PET-OMat, first guess at the structure, which DFT may not use (9 atoms): 11 s on 4 vCPUs (Intel Xeon).", "The learned potential PET-OMat, screening and relaxations of candidate slabs, 6 runs (at most 128 atoms): from 83 s (1 face) to 5.8 min (12 faces) on 16 vCPUs (Intel Xeon), summing to 13 min.", "r²SCAN single point, 18 runs: from 7 s (9 atoms, 1,400 k-points) to 3.3 min (72 atoms, 50 k-points, cell with vacuum) on 16 vCPUs, summing to 14 min.", "r²SCAN single point, 7 runs: from 7 s (9 atoms, 96 k-points) to 41 s (45 atoms, 16 k-points, cell with vacuum) on 4 vCPUs, summing to 92 s.", "r²SCAN single point, 2 runs (45 atoms, cell with vacuum): 65 s (20 k-points) and 3.5 min (120 k-points) on 16 vCPUs (AMD EPYC).", "r²SCAN relaxation in a fixed cell, 4 runs (6 k-points, cell with vacuum): from 43 s (54 atoms, 6 steps) to 2.1 min (81 atoms, 10 steps) on 16 vCPUs (AMD EPYC), summing to 4.7 min.", "r²SCAN single point with band energies, 2 runs (81 atoms, 9 k-points, bands at 17 k-points, cell with vacuum): 2.1 to 2.3 min each on 16 vCPUs (AMD EPYC).", "r²SCAN single point with band energies, 2 runs (9 atoms, bands at 1 k-point): 5 s (48 k-points) and 5 s (80 k-points) on 4 vCPUs (AMD EPYC).", "HSE06 single point (9 atoms, 48 k-points): 9 s on 16 vCPUs (AMD EPYC).", "HSE06 single point (54 atoms, 4 k-points, cell with vacuum): 54 s on 16 vCPUs (AMD EPYC).", "Together these used 11 vCPU-hours.", "These runs were for 8 cuts of its faces together."]}}